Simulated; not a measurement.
{"formula": "CaMg30MnO32", "space_group": "P4/mmm", "property": "refractive index and optical absorption", "method": {"name": "r²SCAN+U by independent particles, moved to HSE06's gap, without excitons, local fields, phonons or spin–orbit coupling", "program": "dft", "known_error": "We have no test on magnets, and in our tests on 54 other crystals with direct gaps over 1.2 eV, it missed the refractive index measured below the gap by 3% on average."}, "notes": ["In a magnet one shift for all transitions is crude, and those within an ion's own shell, which colour many such crystals, are missing.", "The onsets share the error of HSE06's gap. We have no test on such salts of divalent manganese, and in our tests on ten ionic halides without moments, to which it gave 4 to 6 eV, HSE06 was 1.1 to 2.6 eV narrower than the measured band gap.", "The remaining notes are on the crystal's structure and ground state.", "In our tests on oxides of divalent Mn or Ni, the gap in r²SCAN with a U was mostly too narrow, by up to 1.8 eV.", "r²SCAN+U can choose the wrong magnetic order, or give one to a crystal that really has none."], "caution": "The crystal's structure or ground state is in some doubt; see the notes after the results.", "structure": {"cell": {"a": 8.474, "c": 8.474}, "sites": [["Ca", "1a", 0, 0, 0], ["Mg", "1b", 0, 0, 0.5], ["Mg", "1d", 0.5, 0.5, 0.5], ["Mg", "2e", 0, 0.5, 0.5], ["Mg", "2f", 0, 0.5, 0], ["Mg", "4j", 0.2521, 0.2521, 0], ["Mg", "4k", 0.2503, 0.2503, 0.5], ["Mg", "8s", 0.253, 0, 0.2531], ["Mg", "8t", 0.2493, 0.5, 0.2514], ["Mn", "1c", 0.5, 0.5, 0], ["O", "2g", 0, 0, 0.2627], ["O", "2h", 0.5, 0.5, 0.2571], ["O", "4i", 0, 0.5, 0.2531], ["O", "4l", 0.262, 0, 0], ["O", "4m", 0.2519, 0, 0.5], ["O", "4n", 0.2454, 0.5, 0], ["O", "4o", 0.2497, 0.5, 0.5], ["O", "8r", 0.2501, 0.2501, 0.2498]], "relaxed_in": "r²SCAN+U (U = 1.7 eV on Mn)", "starting_structure": "a calculated one from the Materials Project"}, "values": {"refractive_index_at_long_wavelengths": 1.71, "electronic_permittivity": 2.92, "refractive_index_at_589_nm": 1.73, "birefringence_at_long_wavelengths": 0.0, "birefringence_at_589_nm": 0.0, "abbe_number": 62, "onset_of_direct_absorption_at_1_per_μm_eV": 6.3, "onset_above_band_gap_eV": 1.94, "onset_of_direct_absorption_at_10_per_μm_eV": 6.83, "direct_absorption_at_589_nm_per_μm": 0, "efficiency_of_an_ideal_solar_cell_0.5_μm_thick_by_direct_absorption_percent": 0.0}, "ground_state": {"method": "r²SCAN+U", "program": "dft", "energy_above_hull_meV_per_atom": 20, "magnetic_order": "ferromagnetic", "kind_of_order_is_decided_in_this_method": false}, "notes_on_the_results": {"notes": ["Every transition is moved up by 0.81 eV, which makes the least direct gap 4.41 eV, as in HSE06. The band gap in HSE06 is 4.36 eV, and without phonons nothing is absorbed between the two. The calculated cell is nearly 32 copies of a smaller one, whose bands it folds together, so the least direct gap here may be an indirect gap of that smaller cell.", "The transition across r²SCAN+U's least direct gap, at Γ in this cell's folded zone, is forbidden or nearly so: its Kane energy 2|p|²/m is under 0.01 eV. The first transition at that point whose mean Kane energy is 1 eV or more lies 1.88 eV higher.", "Direct absorption that is under 1 per μm, but can still matter in a thick piece, begins at the least direct gap of 4.41 eV.", "Up to 11 eV, the mean ε₂, smoothed by 0.1 eV, has a peak of 3.6 at 10.4 eV.", "The remaining notes are on the crystal's structure and ground state.", "The magnetic order is undecided, since the lowest states are too close to rank with confidence. The spins lie 8.5 Å or more apart and hardly couple, so they would be paramagnetic at all but the lowest temperatures.", "The gap depends on the order: in r²SCAN+U and on the same k-points, another state, with opposed spins and no net moment, has a gap that is 0.06 eV wider."]}, "run_times": {"this_property": ["HSE06 single point with band energies (64 atoms, 8 k-points, bands at 3 k-points, spin-polarised): 1.8 min on 32 vCPUs (Intel Xeon).", "r²SCAN+U single point with independent-particle optics (64 atoms, 128 k-points, 421 bands, k·p interpolation between the k-points, spin-polarised): 4.4 min on 16 vCPUs (Intel Xeon).", "r²SCAN+U single point with independent-particle optics (64 atoms, 128 k-points, 1 k-point for the optics, 105 empty bands, spin-polarised): 1.8 min on 16 vCPUs (AMD EPYC).", "Together these used 2.6 vCPU-hours."]}}